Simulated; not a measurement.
{"formula": "Ag6AlSb", "space_group": "P4/mmm", "property": "orbital make-up of the electronic states", "method": {"name": "r²SCAN, with Löwdin's projections of the states", "program": "our DFT code", "known_error": "In our tests on 61 crystals, our DFT code and VASP agreed within 0.05 eV on a centre and 1 point on a share nine times in ten, but another choice of orbitals often changes a share by 10 to 60% of itself, and typically moves a centre by 0.1 eV, or by 0.3 for an early metal's d and 0.7 for a metal's p."}, "notes": ["Our DFT code projects the states on free atoms' orbitals, made orthogonal by Löwdin's method, and our own script averages over energy, so counts and shares are approximate.", "A shell's centre is the mean energy of the middle 80% of its filled states, over all its element's atoms, and its marks are the means around their 10% and 90% points. Its count includes its share of the bonds, so a formally empty shell has one too.", "Energies are from the Fermi level, and states are counted down to −12 eV, or −17 for Al 3p, Sb 5s and Sb 5p. A shell may have gaps between its marks, so its centre is a mean and needn't be a level. Weight in a distant band can pull a mark far out, and the centre too.", "Densities of states are of both spins, and are converged to about 5%, except beside narrow peaks and in dips. Those at the Fermi level are averaged over about 0.1 eV, so beside a steep edge they take in its tail.", "The rest of the states lies in shells that aren't named, such as most elements' outer s, or in no orbital, as between the atoms. Most metals' empty p shells aren't projected on, so their neighbours' counts and shares take in part of that weight.", "These states are calculated without spin–orbit coupling, which would split Sb 5p."], "structure": {"cell": {"a": 4.131, "c": 8.447}, "sites": [["Ag", "1a", 0, 0, 0], ["Ag", "1b", 0, 0, 0.5], ["Ag", "4i", 0, 0.5, 0.2332], ["Al", "1c", 0.5, 0.5, 0], ["Sb", "1d", 0.5, 0.5, 0.5]], "relaxed_in": "r²SCAN", "starting_structure": "a calculated one from the Alexandria database"}, "values": {"filled_shells": {"Ag 4d": {"electrons_per_atom": 9.8, "centre_eV": -5.07, "lower_mark_eV": -6.3, "upper_mark_eV": -3.8}, "Al 3p": {"electrons_per_atom": 2.5, "centre_eV": -3.53, "lower_mark_eV": -6.6, "upper_mark_eV": -0.5}, "Sb 5s": {"electrons_per_atom": 1.8, "centre_eV": -9.41, "lower_mark_eV": -11.0, "upper_mark_eV": -2.8}, "Sb 5p": {"electrons_per_atom": 3.9, "centre_eV": -3.36, "lower_mark_eV": -6.5, "upper_mark_eV": -0.6}}, "states_at_the_fermi_level_per_eV_per_atom": 0.26, "mean_states_per_eV_per_atom_in_ranges_from_the_fermi_level": {"−1.5 to 0 eV": 0.34, "−0.3 to 0 eV": 0.29, "0 to 0.3 eV": 0.25, "0 to 1.5 eV": 0.25}, "shares_at_the_fermi_level_percent": {"Sb 5p": 25, "Al 3p": 24, "Ag 4d": 14, "Sb 5s": 2, "the rest": 35}, "states_at_the_fermi_level_per_eV_per_atom_of_its_element": {"Ag 4d": 0.049, "Al 3p": 0.5, "Sb 5s": 0.049, "Sb 5p": 0.52}}, "ground_state": {"method": "r²SCAN", "program": "our DFT code", "energy_above_hull_meV_per_atom": 84, "magnetic_order": "none"}, "notes_on_the_results": {"notes": ["Within 1.5 eV of the Fermi level the density of states, per eV and atom and averaged over about 0.1 eV, is highest (0.39) at −1.25 eV. Within 1.5 eV of the Fermi level it is lowest (0.23) at +0.55 eV."]}, "run_times": {"this_property": ["Our DFT code, r²SCAN single point with density of states (8 atoms, 405 k-points, 2,048-point k-mesh for the density of states): 16 s on 16 vCPUs (AMD EPYC)."]}}